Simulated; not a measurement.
{"formula": "BaSr2Pt", "space_group": "Cc", "property": "relaxed structure and formation energy", "method": {"name": "r²SCAN", "program": "our DFT code", "known_error": "On alloys and other crystals with few anions or none in our tests, it missed measured formation enthalpies by 0.05 eV per atom and volumes by 1.5% on average. Its competing phases and elements may have used any of our builds. Put on one zero, their energies agreed within 0.13 meV per atom in nine of ten, but about one magnetic run in fifty ended in another state."}, "notes": ["A learned potential took the relaxation's first steps, and DFT finished it. No distortion of lower symmetry was looked for, except any that an order of spins or orbitals brings, so the crystal may be unstable against one.", "The values with spin–orbit coupling rest on a further run, with no atom moved. All the others leave it out. In our tests on six compounds, our DFT code and VASP differed by 0.01 eV per atom on average in the coupling's effect on the formation energy.", "The hull is built from a list of measured and predicted phases of these elements, in the same method. Most of those were relaxed by a learned potential and then loosely by DFT, which in a few left the potential's cell as it was.", "In our tests the cohesive energies of 22 transition metals missed by 0.4 eV per atom on average, and a compound carries its elements' errors in proportion.", "The states at the Fermi level are averaged over about 0.1 eV.", "A label such as Sr1 counts that element's sites, in the structure's order.", "The formation energy is relative to bcc Ba, fcc Sr (ferromagnetic in r²SCAN, unlike the real metal; the moments lower that metal by about 8 meV per Sr atom) and fcc Pt.", "Our list of phases has no other structure of this formula, so none was compared."], "structure": {"cell": {"a": 13.122, "b": 7.604, "c": 8.496, "beta": 121.55}, "sites": [["Ba", "4a", 0, 0.0799, 0], ["Sr", "4a", 0.1493, 0.4261, 0.4981], ["Sr", "4a", 0.3262, 0.1012, 0.9944], ["Pt", "4a", 0.0772, 0.2556, 0.7476]], "relaxed_in": "r²SCAN", "before_relaxation": {"source": "a calculated one from the Alexandria database", "space_group": "Cc", "cell": {"a": 13.087, "b": 7.604, "c": 8.512, "beta": 121.61}, "sites": [["Ba", "4a", 0, 0.0835, 0], ["Sr", "4a", 0.154, 0.4227, 0.4968], ["Sr", "4a", 0.3287, 0.0986, 0.9941], ["Pt", "4a", 0.0807, 0.2578, 0.747]]}}, "values": {"formation_energy_eV_per_atom": -0.558, "energy_above_hull_meV_per_atom": 16, "cohesive_energy_eV_per_atom": 3.38, "band_gap_eV": 0.0, "states_at_fermi_level_per_eV_per_atom": 0.71, "unenhanced_sommerfeld_coefficient_mJ_per_K2_per_mol_of_atoms": 1.68, "density_g_per_cm3": 4.67, "volume_Å3_per_atom": 45.15, "magnetic_order": "none", "formation_energy_with_spin_orbit_eV_per_atom": -0.524, "band_gap_with_spin_orbit_eV": 0.0, "states_at_fermi_level_with_spin_orbit_per_eV_per_atom": 0.71, "dimensions_of_bonding": 3, "is_polar": true, "nearest_neighbours_Å": {"Sr–Pt": 3.03, "Ba–Pt": 3.11}, "neighbours": {"Ba": "2 Pt at 3.11 and 3.12 Å (135° apart)", "Sr1": "2 Pt at 3.03 Å (137° apart)", "Sr2": "2 Pt at 3.04 and 3.05 Å (136° apart)", "Pt": "4 Sr (2 at 3.03, 1 at 3.04 and 1 at 3.05 Å) and 2 Ba at 3.11 and 3.12 Å"}, "lowest_mixture_of_other_formulas": [{"formula": "Sr3Pt", "space_group": "P6_322", "share_of_atoms": 0.667, "formation_energy_eV_per_atom": -0.571, "structure_is_from": "OQMD"}, {"formula": "Ba3Pt", "space_group": "R-3", "share_of_atoms": 0.333, "formation_energy_eV_per_atom": -0.579, "structure_is_from": "our own calculations"}], "energy_above_that_mixture_meV_per_atom": 16}, "notes_on_the_results": {"notes": ["The relaxed crystal is itself among the listed phases, one from Alexandria.", "No moments survive from a start with parallel spins."]}, "run_times": {"relaxation_and_ground_state": ["The learned potential PET-MAD, first guess at the structure, which DFT may not use (8 atoms): 12 s on 4 vCPUs (AMD EPYC).", "Our DFT code, r²SCAN single point, 3 runs (8 atoms): from 16 s (96 k-points, light settings) to 46 s (96 k-points, spin-polarised, light settings) on 4 vCPUs (AMD EPYC), summing to 1.7 min.", "Our DFT code, r²SCAN relaxation, 2 runs (8 atoms): 16 s (5×5×5 k-mesh, 5 steps) and 28 s (288 k-points, 4 steps) on 16 vCPUs (AMD EPYC).", "Our DFT code, r²SCAN single point with band energies (8 atoms, 135 k-points, bands at 179 k-points): 22 s on 16 vCPUs (AMD EPYC).", "Our DFT code, r²SCAN single point with density of states (8 atoms, 60 k-points, 480-point k-mesh for the density of states): 15 s on 16 vCPUs (AMD EPYC).", "Our DFT code, r²SCAN+SOC single point with density of states (8 atoms, 60 k-points, 480-point k-mesh for the density of states): 57 s on 16 vCPUs (AMD EPYC).", "Together these used 45 vCPU-minutes."]}}